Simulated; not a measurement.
{"film": "amorphous In–Ga–Sn oxide (In:Ga:Sn = 4:1:1)", "defect": "one added H", "series": "Added H atoms in amorphous In–Ga–Sn oxide (In:Ga:Sn = 4:1:1), from site to site", "method": "Plane-wave PAW DFT in our DFT code, at the one k-point (¼, ¼, ¼) and at the film's own fixed lattice. r²SCAN found the structures, with the middle of a smooth cutoff at 330 eV in the searches and then at 540 eV. HSE06, DD-PBE0 and HISS are single points at those structures, at 510 eV. DD-PBE0 has 1/ε∞ = 0.254 of exact exchange, by the film's calculated ε∞, and HISS is a double range-separated hybrid. An even number of electrons was relaxed without spin, and then tested for a lower magnetic state in r²SCAN, but in the hybrids only at saddles with a narrow gap. \"HSE06, relaxed\" is no single point, but has each structure converged again in HSE06. At each charge DFT relaxed starting structures about the site, and for a full shell that stayed there a learned potential proposed more. The lowest form at the site was taken, which needn't be the lowest in the cell. Where hops were searched, it then settled, step by step, into any lower minimum that it reaches with its electrons kept, either over less than 0.2 eV or, if that minimum is no hop away, by a way no higher than its lowest hop. Values are for the settled form unless they say otherwise. H was searched throughout one sphere, of radius 3.5 Å about an O, so its forms lie at different places. At +1 it's a hydroxyl. At −1 it was searched as H⁻ on metal, and separately as a hydroxyl beside two electrons that metals trap within 4.2 Å of the H, and a level takes the lower of those in each method unless it says otherwise. That second search mostly began by drawing two metals together as the O between them made way, or by making room for a lone pair on any Sn, Sb or Ge. It had no learned potential, hops or settling, so how fast its form arises is unknown, and charge 0 wasn't started from it. A hop moves an O or H by over 1.5 Å to another site, or changes what an H is bonded to. It keeps any trapped electrons at every minimum and saddle on its way, and in r²SCAN has a barrier back of at least 0.15 eV. Its barrier is r²SCAN's highest saddle over the start, with no zero-point energy or correction for images. Where it has several, those within 0.1 eV of that one were tested too, and some lower ones, as where its prefactor is large. Its rate adds the waiting time over any of them that lengthens the wait by a quarter or more in some method. An untested one may still be the slowest. A rate is along that one way, and counts no time in any minimum but the start. A hop's end may fall further. A single hop may be undone, so these aren't the activation energies of diffusion. Climbing-image nudged elastic bands (NEBs) ran towards the likeliest neighbouring minima. A saddle was sought at each hump, and any that converged was relaxed down both sides, until saddles, or NEBs with no hump, joined the two ends, or a few rounds had run. The lowest hops found are given, with each sort of end in turn. Rates are from harmonic transition-state theory with quantum modes and no thermal expansion, times Skodje and Truhlar's tunnelling factor for a parabolic barrier. A prefactor is one saddle's rate divided by exp(−barrier/kT), so it includes the zero-point energy, which the barrier leaves out. Every method's rate has r²SCAN's prefactor, in which any other mode within 15 cm⁻¹ of zero counts as 15. The modes are the whole cell's, at the lower cutoff. Structures and charges are r²SCAN's. A metal counts as bonded to O and to H within 2.65 and 2.45 Å for In, 2.35 and 2.2 Å for Ga and 2.6 and 2.35 Å for Sn. A bond to O is broken or made if it passes that by 0.15 Å on both sides. Coordinates are in Å from the O, the vacant site, the H or the middle of two H.", "film's_making": "The film is modelled by 6 cubic and periodic cells of 155 atoms, with no surface and no hydrogen of their own. They're fully oxidised (In at +3, Ga at +3, Sn at +4), so no cation dopes them, and they have no carriers. A learned potential cooled each from a melt, at 30 K/ps from 1,900 to 700 K, at no pressure. Its cations began mixed at random, and cells so small can't show whether they would separate. r²SCAN relaxed the cells to zero pressure, though a cube keeps a shear stress, mostly of 1 to 2 GPa, and aged them: it put a vacancy (neutral, and +2) or a proton at each O, or a hydride beside each metal atom, relaxed, undid that and relaxed again, and kept forms that were over 0.04 eV lower with no O–O or metal–metal bond. A wider search can still find lower ones. A sputtered or ALD film isn't made so, and its structure may differ.", "known_errors": "A random sample of defects was repeated, across some tens of amorphous oxides of In or Sn with various other cations. At the same structures, 55 r²SCAN barriers differed in VASP by 0.04 eV (root mean square; 5% of their mean). Against the RPA at the same structures, 227 barriers differed by 14% of their mean in r²SCAN, 8% in HSE06, 7% in DD-PBE0 and 18% in HISS (root mean squares). On average r²SCAN's were 7% lower, and HISS's 7% higher. The following tests are of the same methods in amorphous In–Ga–Zn oxides, and not in this film. At 34 sites r²SCAN's search was repeated with twice the effort and another seed. Of their 50 lowest barriers, 37 stayed within 0.05 eV. The rest moved by a median of 24%, and three several-fold, mostly as the defect began in another form. At the full cutoff and with opposite finite differences, 12 hops' r²SCAN prefactors moved by 0.08 of a decade (root mean square; 20%), but the harmonic approximation itself wasn't tested. Converged again in cells eight times as large, in r²SCAN at the lower cutoff, 61 barriers moved by 0.10 eV (root mean square; 12% of their mean), and most where the defect rearranges the film widely. Nine more had saddles whose filled level lay over r²SCAN's conduction edge or within 0.3 eV of it, and at least four of those ionised. Even with their electrons kept at the defect, the nine fell by 25% on average (17% in HSE06 at those structures), and two by over 75%. ", "lab_check": "Nothing that this method gives for defects in this film has been checked against measurements. Against six measured amorphous oxides with Sn or Mg, HSE06's gaps were on average 31% too narrow, and HISS's and DD-PBE0's 12 and 15% off (root mean squares). What follows is of the same method in oxides of In, Ga and Zn alone. We found no measurement of single hops in a film, or of H⁻'s, so only H⁺'s long-range diffusion was tested. For H⁺ in crystalline In₂O₃, HSE06's diffusivity at 450 °C was 6 times the measured one, within our bar of 30 times, but its activation energy was 44% (0.21 eV) too high, which misses our bar of 25%. In amorphous InGaZnO₄, HSE06's diffusivity (a geometric mean of eight cells) was off from four measured ones by a factor of 12 (from the logarithms' root mean square), within the bar of 30, being about 12 times too low at 100 °C and 19 times too high at 400. Its activation energy was 54% (0.44 eV) over the slope through those four, which misses the bar of 25%, and the other methods' were 46 to 68% over. The search was widened after the first comparison, in which HSE06 had a factor of 14 and 61%. The four are from one study, by way of a later paper's figure, of films rich in H whose ratio we took to be 1:1:1, and don't lie on one line: deuterium's slope up to 200 °C is 0.89 eV, and H's from 300 °C is 1.29. In crystalline ZnO, where we set no bar as measured slopes disagree, HSE06's diffusivity at 300 °C was about 85 times two measured ones, which traps may lower. Models of films' anneals and transistors' drift that were built on like calculations have missed their tests against measurements.", "cell": {"atoms": "In40 Ga10 Sn10 O95", "side_Å": 12.67, "film's_density_g/cm³": 6.61}, "site": "cell 4, site 120, an O that was chosen at random, apart from its cell's others", "charges": [{"charge": "+1", "start": {"hydrogen_is": "a hydroxyl", "hydrogen": [{"nearest_O_Å": 0.973, "next_O_Å": 2.26, "between_those_O_Å": 2.9, "nearest_O's_metals": "Ga at 1.93 Å (5 O), Sn at 2.23 Å (6 O)", "Bader_charge_e": 0.6}]}, "search": "19 relaxations at neighbouring places, 59 NEBs and 78 saddles", "hops": [{"hop": "the proton moves to another O", "saddles_on_the_way": 1, "at_the_highest": "a rearrangement on the way", "H_moves_Å": [1.36], "film's_change": {"furthest_move": "In by 1.01 Å", "move_over_0.5_Å": "1 In", "bonds_broken": "3 In–O", "bonds_made": "1 In–O"}, "saddle": {"its_unstable_mode_moves_most": "In", "hydrogen": [{"nearest_O_Å": 1.006, "next_O_Å": 1.75, "between_those_O_Å": 2.6, "nearest_O's_metals": "In at 2.17 Å (5 O), Sn at 2.19 Å (6 O), Sn at 2.43 Å (6 O)", "Bader_charge_e": 0.63}], "atoms_within_3.5_Å_of_the_moving_H_xyz": "H 0.00 0.00 0.00; O -0.29 -0.44 0.85; O 0.40 1.58 -0.63; In -1.14 1.43 1.54; O 2.27 -0.84 -0.37; Sn -2.09 -1.59 0.36; Sn 2.44 1.25 -0.32; Sn 1.89 -1.06 1.71; O -2.53 -0.26 -1.09; O 2.14 0.94 1.72; O -1.01 -2.53 -1.07; Ga 0.56 2.18 -2.40", "imaginary_wavenumber_cm⁻¹": 44}, "end": {"hydrogen_is": "a hydroxyl", "hydrogen": [{"nearest_O_Å": 0.98, "next_O_Å": 2.19, "between_those_O_Å": 2.84, "nearest_O's_metals": "In at 2.18 Å (4 O), Sn at 2.21 Å (6 O), Sn at 2.45 Å (6 O)", "Bader_charge_e": 0.61}]}, "end_over_the_start_eV": {"r²SCAN": 0.39, "HSE06": 0.36, "DD-PBE0": 0.36, "HISS": 0.33, "HSE06, relaxed": 0.36}, "barrier_eV": {"r²SCAN": 0.63, "HSE06": 0.66, "DD-PBE0": 0.67, "HISS": 0.76, "HSE06, relaxed": 0.67}, "barrier's_range_across_methods": {"eV": 0.13, "percent_of_their_mean": 19}, "zero-point_change_eV": -0.03, "rates": {"100 °C": {"prefactor_THz": 9.8, "log10_of_the_rate_per_second": {"r²SCAN": 4.5, "HSE06": 4.0, "DD-PBE0": 4.0, "HISS": 2.8, "HSE06, relaxed": 4.0}, "range_in_decades": 1.7, "H's_rate_over_D's": 1.2}, "250 °C": {"prefactor_THz": 7.8, "log10_of_the_rate_per_second": {"r²SCAN": 6.8, "HSE06": 6.5, "DD-PBE0": 6.5, "HISS": 5.6, "HSE06, relaxed": 6.5}, "range_in_decades": 1.2, "H's_rate_over_D's": 1.1}, "400 °C": {"prefactor_THz": 6.8, "log10_of_the_rate_per_second": {"r²SCAN": 8.1, "HSE06": 7.9, "DD-PBE0": 7.8, "HISS": 7.2, "HSE06, relaxed": 7.8}, "range_in_decades": 1.0, "H's_rate_over_D's": 1.1}}}, {"hop": "the proton moves to another O", "saddles_on_the_way": 1, "H_moves_Å": [1.43], "film's_change": {"furthest_move": "In by 0.96 Å", "move_over_0.5_Å": "1 In", "bonds_broken": "3 In–O", "bonds_made": "1 In–O"}, "saddle": {"its_unstable_mode_moves_most": "H", "hydrogen": [{"nearest_O_Å": 1.249, "next_O_Å": 1.25, "between_those_O_Å": 2.46, "nearest_O's_metals": "Sn at 2.14 Å (6 O), In at 2.21 Å (6 O), In at 2.24 Å (7 O)", "Bader_charge_e": 0.61}], "atoms_within_3.5_Å_of_the_moving_H_xyz": "H 0.00 0.00 0.00; O -1.12 -0.55 -0.03; O 0.89 0.84 0.27; In -0.15 0.90 2.23; Ga 1.24 1.65 -1.44; O 0.41 -1.13 2.33; In -2.33 1.22 -0.59; Sn -1.19 -2.08 1.46; O -1.92 1.73 1.43; O 0.84 0.61 -2.86; O -0.73 2.34 -1.83; O -0.17 -3.07 -0.01; In -1.84 -1.95 -1.64; Sn 3.17 0.58 0.68; O 2.97 -1.47 0.64; O -2.54 0.11 -2.40", "imaginary_wavenumber_cm⁻¹": 1139}, "end": {"hydrogen_is": "a hydroxyl", "hydrogen": [{"nearest_O_Å": 0.976, "next_O_Å": 2.43, "between_those_O_Å": 3.1, "nearest_O's_metals": "Sn at 2.19 Å (6 O), In at 2.27 Å (6 O), In at 2.29 Å (6 O)", "Bader_charge_e": 0.61}]}, "end_over_the_start_eV": {"r²SCAN": 0.23, "HSE06": 0.19, "DD-PBE0": 0.19, "HISS": 0.14, "HSE06, relaxed": 0.19}, "barrier_eV": {"r²SCAN": 0.66, "HSE06": 0.71, "DD-PBE0": 0.72, "HISS": 0.83, "HSE06, relaxed": 0.71}, "barrier's_range_across_methods": {"eV": 0.16, "percent_of_their_mean": 22}, "zero-point_change_eV": -0.15, "rates": {"100 °C": {"prefactor_THz": 6900.0, "log10_of_the_rate_per_second": {"r²SCAN": 6.9, "HSE06": 6.2, "DD-PBE0": 6.1, "HISS": 4.7, "HSE06, relaxed": 6.3}, "range_in_decades": 2.2, "H's_rate_over_D's": 6.2}, "250 °C": {"prefactor_THz": 1400.0, "log10_of_the_rate_per_second": {"r²SCAN": 8.8, "HSE06": 8.3, "DD-PBE0": 8.2, "HISS": 7.2, "HSE06, relaxed": 8.3}, "range_in_decades": 1.6, "H's_rate_over_D's": 3.4}, "400 °C": {"prefactor_THz": 650.0, "log10_of_the_rate_per_second": {"r²SCAN": 9.9, "HSE06": 9.5, "DD-PBE0": 9.4, "HISS": 8.6, "HSE06, relaxed": 9.5}, "range_in_decades": 1.2, "H's_rate_over_D's": 2.6}}}, {"hop": "the proton moves to another O", "saddles_on_the_way": 2, "H_moves_Å": [3.6], "film's_change": {"furthest_move": "In by 1.02 Å", "move_over_0.5_Å": "1 In", "bonds_broken": "3 In–O", "bonds_made": "1 In–O"}, "saddle": {"its_unstable_mode_moves_most": "H", "hydrogen": [{"nearest_O_Å": 1.261, "next_O_Å": 1.29, "between_those_O_Å": 2.53, "nearest_O's_metals": "In at 2.11 Å (6 O), In at 2.30 Å (6 O), In at 2.39 Å (6 O)", "Bader_charge_e": 0.61}], "atoms_within_3.5_Å_of_the_moving_H_xyz": "H 0.00 0.00 0.00; O -0.35 0.14 1.20; O 0.23 -0.45 -1.19; In -1.75 -1.39 0.82; O 1.85 -1.59 0.98; Sn 2.16 -1.24 -1.06; O 2.96 0.52 -0.44; O -3.06 -0.28 -0.41; Ga 0.25 -0.19 -3.14; In -1.84 1.65 2.09; O -0.65 -3.15 0.39; In 0.53 -0.94 3.14; O -1.13 3.09 0.78; Ga -0.42 3.31 -0.92; O 1.37 3.07 -0.91", "imaginary_wavenumber_cm⁻¹": 1385}, "end": {"hydrogen_is": "a hydroxyl", "hydrogen": [{"nearest_O_Å": 0.969, "next_O_Å": 2.6, "between_those_O_Å": 2.83, "nearest_O's_metals": "In at 2.19 Å (5 O), In at 2.30 Å (5 O), In at 2.31 Å (6 O)", "Bader_charge_e": 0.57}]}, "end_over_the_start_eV": {"r²SCAN": -0.01, "HSE06": -0.01, "DD-PBE0": -0.01, "HISS": -0.08, "HSE06, relaxed": -0.01}, "barrier_eV": {"r²SCAN": 0.91, "HSE06": 0.99, "DD-PBE0": 1.0, "HISS": 1.12, "HSE06, relaxed": 0.99}, "barrier's_range_across_methods": {"eV": 0.21, "percent_of_their_mean": 21}, "zero-point_change_eV": -0.16, "rates": {"100 °C": {"prefactor_THz": 13000.0, "log10_of_the_rate_per_second": {"r²SCAN": 3.9, "HSE06": 2.8, "DD-PBE0": 2.6, "HISS": 1.0, "HSE06, relaxed": 2.8}, "range_in_decades": 2.9, "H's_rate_over_D's": 11.0}, "250 °C": {"prefactor_THz": 1400.0, "log10_of_the_rate_per_second": {"r²SCAN": 6.4, "HSE06": 5.6, "DD-PBE0": 5.5, "HISS": 4.4, "HSE06, relaxed": 5.6}, "range_in_decades": 2.0, "H's_rate_over_D's": 4.1}, "400 °C": {"prefactor_THz": 570.0, "log10_of_the_rate_per_second": {"r²SCAN": 8.0, "HSE06": 7.4, "DD-PBE0": 7.3, "HISS": 6.4, "HSE06, relaxed": 7.3}, "range_in_decades": 1.6, "H's_rate_over_D's": 2.9}}}]}, {"charge": "−1", "start": {"hydrogen_is": "H on metal", "hydrogen": [{"nearest_O_Å": 2.498, "its_metals": "In at 1.84 Å (5 O), In at 1.94 Å (5 O)", "Bader_charge_e": -0.42}]}, "search": "22 relaxations at neighbouring places, 14 NEBs and 22 saddles", "ionising": "It can give electrons to the conduction band, as it becomes a hydroxyl. In r²SCAN the lowest such way found has its top 0.98 eV over the start. That is only an upper bound, and has no rate, since the band lies well over its true edge at this k-point. That way is lower than any hop that was found at this charge, so in r²SCAN it would probably ionise first.", "hops": [{"hop": "H moves among the metals", "saddles_on_the_way": 1, "H_moves_Å": [2.21], "film's_change": {"furthest_move": "O by 0.59 Å", "move_over_0.5_Å": "1 O"}, "saddle": {"its_unstable_mode_moves_most": "H", "hydrogen": [{"nearest_O_Å": 2.27, "its_metals": "Ga at 1.75 Å (4 O), In at 2.37 Å (5 O)", "Bader_charge_e": -0.47}], "atoms_within_3.5_Å_of_the_moving_H_xyz": "H 0.00 0.00 0.00; Ga 0.72 -1.48 -0.59; O -1.11 -1.56 -1.21; In -1.90 0.49 -1.32; O 1.02 2.19 0.28; O 2.41 -0.80 -0.19; O -1.79 -1.66 1.77; O -0.75 0.69 2.90; O 0.90 -2.88 0.61; O -0.67 1.89 -2.36; Sn 2.85 1.29 0.17; Ga -0.39 -1.15 2.91; In 0.60 2.24 2.28; Ga -2.37 -2.39 0.11; O 0.99 -2.41 -2.29; O -2.87 1.96 -0.10; In -2.58 1.42 1.88", "imaginary_wavenumber_cm⁻¹": 100}, "end": {"hydrogen_is": "H on metal", "hydrogen": [{"nearest_O_Å": 2.505, "its_metals": "Ga at 1.71 Å (4 O), Ga at 1.94 Å (4 O)", "Bader_charge_e": -0.48}]}, "end_over_the_start_eV": {"r²SCAN": 0.8, "HSE06": 0.98, "DD-PBE0": 0.99, "HISS": 1.22, "HSE06, relaxed": 0.94}, "barrier_eV": {"r²SCAN": 1.32, "HSE06": 1.44, "DD-PBE0": 1.44, "HISS": 1.61, "HSE06, relaxed": 1.42}, "barrier's_range_across_methods": {"eV": 0.29, "percent_of_their_mean": 20}, "zero-point_change_eV": -0.07, "rates": {"100 °C": {"prefactor_THz": 47.0, "log10_of_the_rate_per_second": {"r²SCAN": -4.2, "HSE06": -5.7, "DD-PBE0": -5.8, "HISS": -8.1, "HSE06, relaxed": -5.6}, "range_in_decades": 4.0, "H's_rate_over_D's": 1.4}, "250 °C": {"prefactor_THz": 31.0, "log10_of_the_rate_per_second": {"r²SCAN": 0.8, "HSE06": -0.3, "DD-PBE0": -0.4, "HISS": -2.1, "HSE06, relaxed": -0.2}, "range_in_decades": 2.8, "H's_rate_over_D's": 1.2}, "400 °C": {"prefactor_THz": 26.0, "log10_of_the_rate_per_second": {"r²SCAN": 3.5, "HSE06": 2.7, "DD-PBE0": 2.6, "HISS": 1.3, "HSE06, relaxed": 2.8}, "range_in_decades": 2.2, "H's_rate_over_D's": 1.1}}}, {"hop": "from H on metal to a hydroxyl", "saddles_on_the_way": 1, "H_moves_Å": [2.99], "film's_change": {"furthest_move": "In by 1.09 Å", "move_over_0.5_Å": "3 In and 5 O", "bonds_broken": "5 In–O", "bonds_made": "4 In–O"}, "saddle": {"its_unstable_mode_moves_most": "H", "hydrogen": [{"nearest_O_Å": 1.516, "its_metals": "In at 1.76 Å (4 O), In at 2.11 Å (5 O)", "Bader_charge_e": -0.13}], "atoms_within_3.5_Å_of_the_moving_H_xyz": "H 0.00 0.00 0.00; O -0.93 1.08 0.53; In 0.57 -1.14 -1.21; In -0.16 -0.09 2.10; In -2.63 0.95 -0.77; O 1.84 0.25 -2.27; O 1.20 1.64 2.17; In 0.00 2.94 0.55; O -2.86 -0.94 0.18; O -0.87 -2.85 -0.76; O 1.38 2.64 -0.85; O -1.47 1.96 -2.22; O 3.33 0.28 0.39; O -2.18 -0.85 -2.49", "imaginary_wavenumber_cm⁻¹": 740}, "end": {"hydrogen_is": "a hydroxyl", "hydrogen": [{"nearest_O_Å": 0.978, "next_O_Å": 1.75, "between_those_O_Å": 2.57, "nearest_O's_metals": "In at 2.17 Å (6 O), In at 2.28 Å (5 O), In at 2.41 Å (6 O)", "Bader_charge_e": 0.57}], "trapped_electrons": {"of_the_highest_filled_level": "In with 3 O has 22% (and gains 0.69 e), In with 5 O has 14% (and gains 0.36 e)", "closest_of_those_metals": "In–In at 2.78 Å, against 3.49 in the perfect film"}}, "end_over_the_start_eV": {"r²SCAN": 0.31, "HSE06": 0.3, "DD-PBE0": 0.31, "HISS": 0.49, "HSE06, relaxed": 0.21}, "barrier_eV": {"r²SCAN": 1.61, "HSE06": 1.57, "DD-PBE0": 1.58, "HISS": 1.62, "HSE06, relaxed": 1.56}, "barrier's_range_across_methods": {"eV": 0.07, "percent_of_their_mean": 4}, "zero-point_change_eV": -0.05, "rates": {"100 °C": {"prefactor_THz": 110.0, "log10_of_the_rate_per_second": {"HSE06": -7.1, "DD-PBE0": -7.2, "HISS": -7.9, "HSE06, relaxed": -7.0}, "range_in_decades": 0.9, "H's_rate_over_D's": 2.2}, "250 °C": {"prefactor_THz": 72.0, "log10_of_the_rate_per_second": {"HSE06": -1.2, "DD-PBE0": -1.3, "HISS": -1.8, "HSE06, relaxed": -1.1}, "range_in_decades": 0.6, "H's_rate_over_D's": 1.8}, "400 °C": {"prefactor_THz": 61.0, "log10_of_the_rate_per_second": {"HSE06": 2.1, "DD-PBE0": 2.0, "HISS": 1.6, "HSE06, relaxed": 2.1}, "range_in_decades": 0.5, "H's_rate_over_D's": 1.6}}, "notes": ["At the saddle, in r²SCAN, the highest filled level lies over the conduction edge or within 0.3 eV of it, so in a larger cell the band may take its electrons."]}]}], "note_on_the_runs": "A run of rough relaxations has up to four, with the time of all and the steps of the longest.", "run_times": ["rough r²SCAN relaxations of a search, in our DFT code, 13 runs (156 atoms): 89 to 1,384 s each on 4 vCPUs (AMD EPYC, Intel Xeon).", "rough r²SCAN bands, with their saddles and descents, in our DFT code, 73 runs (156 atoms): 226 to 4,492 s each on 4 vCPUs (AMD EPYC, Intel Xeon).", "r²SCAN saddle search and single point, in our DFT code, 6 runs (156 atoms): 215 to 993 s each on 8 vCPUs (AMD EPYC, Intel Xeon).", "single points in HSE06, DD-PBE0, HISS, with the search for lower states, in our DFT code, 10 runs (156 atoms): 38 to 126 s each on one H100.", "HSE06 saddle search and single point, in our DFT code, 5 runs (156 atoms): 31 to 45 s each on one H100.", "r²SCAN relaxation and single point, in our DFT code, 5 runs (156 atoms): 250 to 810 s each on 8 vCPUs (AMD EPYC, Intel Xeon).", "HSE06 relaxation and single point, in our DFT code, 5 runs (156 atoms): 22 to 28 s each on one H100.", "the whole cell's rough r²SCAN force constants, by finite differences, in our DFT code, 7 runs (156 atoms): 175 to 215 s each on one H100."]}